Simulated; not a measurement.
{"formula": "NaMn2Mo2O10H3", "space_group": "C2/m", "property": "altermagnetism and spin splitting", "method": {"name": "r²SCAN+U (U = 1.7 eV on Mn and 2.7 eV on Mo)", "program": "dft", "known_error": "Its classing of a given order agreed with a second analysis for all 137 antiferromagnets in our tests, so it is as sure as the calculated order and structure."}, "notes": ["The remaining notes are on the crystal's structure and ground state.", "In our tests on oxides of divalent Mn or Ni, the gap in r²SCAN with a U was mostly too narrow, by up to 1.8 eV.", "r²SCAN+U can choose the wrong magnetic order, or give one to a crystal that really has none."], "structure": {"cell": {"a": 9.473, "b": 6.529, "c": 7.679, "beta": 115.97}, "sites": [["Na", "2a", 0, 0, 0], ["Mn", "4f", 0.25, 0.25, 0.5], ["Mo", "4i", 0.4149, 0, 0.2057], ["O", "4i", 0.142, 0, 0.5825], ["O", "4i", 0.2573, 0, 0.9774], ["O", "4i", 0.3306, 0, 0.3778], ["O", "8j", 0.0337, 0.2804, 0.2353], ["H", "2c", 0, 0, 0.5], ["H", "4i", 0.1737, 0, 0.7223]], "relaxed_in": "r²SCAN+U (U = 1.7 eV on Mn and 2.7 eV on Mo)", "starting_structure": "a calculated one from the Materials Project"}, "values": {"is_altermagnet": false, "largest_spin_moment_within_a_sphere_μB": 4.23, "best_other_order_less_best_altermagnet_meV_per_magnetic_atom": -2.0}, "ground_state": {"method": "r²SCAN+U", "program": "dft", "energy_above_hull_meV_per_atom": 0, "magnetic_order": "antiferromagnetic"}, "notes_on_the_results": {"notes": ["In the calculated order, spins are parallel out to 3.26 Å, and opposed in all of the Mn–Mn pairs at 4.74 Å and in all at 5.75 Å. The real crystal's pattern can be another.", "It isn't an altermagnet, since a translation takes one spin's atoms to the other's, which makes the two spins' bands the same at every k-point. Of the orders that were searched, the best altermagnet lies 2 meV per Mn higher. That compares the best order of each sort on the structure and k-points of the search's rougher runs, and so leaves out what each gains by relaxing."]}}